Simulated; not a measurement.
{"formula": "CsPbCl3", "space_group": "Pm-3m", "property": "dielectric response", "method": {"name": "r²SCAN perturbation theory for the field, and r²SCAN+rVV10 finite displacements for the vibrations, at 0 K", "program": "dft", "known_error": "In our tests of r²SCAN on salts of Pb or Bi, without spin–orbit coupling, no electronic permittivity under 10 was compared with a measurement."}, "notes": ["The indices and the reflectance, at normal incidence, hold well below the gap and above the vibrations, and the polarisability is by Clausius and Mossotti's relation.", "Tensors have x along a and y in the plane of a and b, and a Born tensor is that of the atom at its site's listed position, with a row for each direction of the field.", "The listed frequencies are harmonic, at Γ and transverse, with each degenerate set given once. Stability away from Γ wasn't calculated.", "The remaining notes are on the crystal's structure and ground state.", "A real form can lie above another if it is made at high pressure or temperature. DFT can also misrank two forms, as r²SCAN puts rutile above anatase, and hcp Co above bcc.", "Without spin–orbit coupling, the gap in r²SCAN+rVV10 of a halide of Tl or Pb is typically about 10% too narrow.", "With spin–orbit coupling a gap in r²SCAN+rVV10 is usually too narrow, so it needn't be nearer the real one than the gap without."], "caution": "Some of these results are doubtful; see the notes after them.", "structure": {"cell": {"a": 5.627}, "sites": [["Cs", "1a", 0, 0, 0], ["Pb", "1b", 0.5, 0.5, 0.5], ["Cl", "3c", 0, 0.5, 0.5]], "relaxed_in": "r²SCAN+rVV10", "starting_structure": "a calculated one from the Materials Project"}, "values": {"static_permittivity": null, "electronic_permittivity": 3.63, "ionic_permittivity": null, "refractive_index": 1.9, "principal_refractive_indices": [1.905, 1.905, 1.905], "birefringence": 0.0, "reflectance_below_the_gap": 0.097, "electronic_polarisability_Å3_per_formula_unit": 19.9, "static_permittivity_tensor": null, "electronic_permittivity_tensor": [[3.63, 0, 0], [0, 3.63, 0], [0, 0, 3.63]], "born_charges_e": [{"site": "Cs", "mean": 1.29}, {"site": "Pb", "mean": 3.9}, {"site": "Cl", "mean": -1.73, "tensor": [[-3.76, 0, 0], [0, -0.72, 0], [0, 0, -0.72]]}], "infrared_active_frequencies_cm-1": [20, 53, 142], "permittivity_that_each_adds": null, "other_optical_frequencies_cm-1": [34], "highest_polar_longitudinal_frequency_cm-1": 241}, "ground_state": {"method": "r²SCAN+rVV10", "program": "dft", "energy_above_hull_meV_per_atom": 27, "magnetic_order": "none"}, "notes_on_the_results": {"notes": ["The static permittivity is too unsure to count as a result. A polar vibration, at 20 cm⁻¹, is too near zero to tell whether the crystal would distort, since for such a vibration a real frequency under 20 cm⁻¹ can't be told from an imaginary one. As calculated, the static permittivity would be 33.3. The polar vibrations' mean frequency, weighted by what each adds and taken over inverse squares, is only roughly 23 cm⁻¹.", "The lowest optical vibration's kinetic energy is 63% Cs and 29% Cl, and the highest one's 87% Cl and 13% Pb.", "Spin–orbit coupling more than halves the gap in r²SCAN+rVV10, so these values, which leave it out, may be far off.", "The structure's symmetry forbids piezoelectricity.", "The remaining notes are on the crystal's structure and ground state.", "Another structure of this formula, one built by analogy with a form of CsPbBr₃, in space group Pnma, lies 17 meV per atom below the crystal."]}, "run_times": {"this_property": ["r²SCAN+rVV10 finite-difference Γ-point phonons with their ground state (5 atoms, 5×5×5 k-mesh): 11 s on 16 vCPUs (Intel Xeon).", "r²SCAN DFPT permittivity and Born charges with their ground state (5 atoms, 5×5×5 k-mesh, 7×7×7 k-mesh for the density and further k-points of its own for the field's response): 33 s on 4 vCPUs (Intel Xeon).", "Together these used 5.1 vCPU-minutes."]}}